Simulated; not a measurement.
{"title": "Later ligand exchange, on hydroxylated α-Al₂O₃(0001), with 15.3 bridging OH per nm²: first MoF₆ binds at O–H and loses F as HF; and in this step the grafted group loses F as HF to another O–H", "sort": "later ligand exchange", "process": "Steps of this sort occur in a precursor's half-cycle of atomic layer deposition. These molecules and this surface are one of many combinations that were calculated for comparison, and need not be a working process.", "equation": "O–H* + O–MoF₅* → (O)₂MoF₄* + HF", "notation": "A star marks what is bound to the surface. The atoms before a grafted atom count the surface's hydrogens that its ligands have taken, and it may be bonded to more.", "surface": "hydroxylated α-Al₂O₃(0001), with 15.3 bridging OH per nm², carrying the product of O–H* + MoF₆ → O–MoF₅* + HF. Its Mo atom is bonded to one O of the face's own", "molecules": ["MoF₆, molybdenum hexafluoride", "HF, hydrogen fluoride"], "series": [{"series": "on several surfaces: first MoF₆ binds at X–H and loses F as HF; and in this step the grafted group loses F as HF to another X–H", "what_changes": "the surface", "here": "hydroxylated α-Al₂O₃(0001), with 15.3 bridging OH per nm²"}, {"series": "on hydroxylated α-Al₂O₃(0001), with 15.3 bridging OH per nm²: first MF₆ binds at O–H and loses F as HF; and in this step the grafted group loses F as HF to another O–H", "what_changes": "the central atom M", "here": "Mo"}, {"series": "on hydroxylated α-Al₂O₃(0001), with 15.3 bridging OH per nm²: MoF₆ loses one F after another, the first as it arrives from the gas", "what_changes": "the number of ligands already lost", "here": 1}], "method": {"slab": "The slab was cut from the bulk crystal, with 4 Al–O₃–Al layers, of which the lowest is held. Each outer Al was replaced by three H. Its back is bare and relaxed. The cell has r²SCAN+rVV10's own lattice constants. For this record DFT relaxed all but the 35 held atoms of the slab's 159 (Al₄₉MoH₂₀O₈₄F₅), in a periodic cell of 12.58 by 12.58 Å at 120° (1.37 nm²) that is 22.5 Å high.", "dft": "Plane-wave PAW DFT in our DFT code, with a cutoff of 570 eV (around which the plane waves fade out), the Γ point alone, Gaussian smearing of 0.01 eV and a dipole correction. Each gas is one molecule in a box, at the same cutoff. Structures were converged on r²SCAN+rVV10's own forces, to 0.03 eV/Å unless a doubt says otherwise, by our optimiser, in which a learned potential only chooses the next point. Each energy is then a single point with a search for lower electronic states, magnetic ones included. The values in HSE06-D3(BJ), rev-vdW-DF2, RPBE and ωB97M-V are such single points on r²SCAN+rVV10's structures, and not those methods' own minima or saddles. RPBE has no dispersion term, so can put a state that dispersion binds, as it does a large adsorbed molecule, far too high. The values on a finer k-mesh are single points on the same structures. VASP 6.6.1 repeated r²SCAN+rVV10's single points, with its own PAW datasets and a cutoff of 600 eV.", "search": "Paths were searched with the potential PET-MAD (PET-MAD-S 1.6, learned from r²SCAN without spin), with D3(BJ) added. From 27 choices of reacting atoms it relaxed 207 poses with the bonds half made, tried to climb from 32 of them to saddles, and drove the bonds from 20 other starts, and found 35 paths, repeats included. The choices were of these sorts: at an OH bonded to two Al, with that group's own hydrogen; at an OH bonded to two Al, with the proton of a neighbour, an OH bonded to two Al. A second learned potential made 155 further searches for saddles. 8 of the lowest paths were then tried in DFT. The record gives one that runs downhill from the gas if there is one, and otherwise the lowest, preferring those without side reactions. Each saddle has a negative curvature in DFT, and was followed down on both sides. A lower path, or another reaction altogether, may exist. For the product, DFT also began from a like step's form, with this step's elements put in and relaxed on a learned potential.", "zero_point_terms": "They are harmonic, from the vibrations of 11 atoms at and around the reacting bonds, with all the others held. Each is for r²SCAN+rVV10's own states, and needn't suit a method whose value is between others.", "warnings": "The optimiser's points go through the program's interface for dynamics, which can warn of a trajectory's energy whenever the search jumps to an unrelated structure. A real change of electronic state at a given structure shows against its single point, and is then listed as a doubt."}, "known_errors": ["This sort of step missed our check against measurements. Against 4 measured apparent activation energies, of silanes with silica's OH and of water with Al–CH₃, with zero-point terms added, r²SCAN+rVV10 was off by 0.27 eV on average (31% of their mean size), and too low in 2. On the same structures the error was 0.26 eV (30%) in HSE06-D3(BJ), 0.28 eV (33%) in rev-vdW-DF2, 0.48 eV (56%) in RPBE. Of 5 differences over 0.3 eV between those cases, r²SCAN+rVV10 had the right sign in 3, and was off by 0.45 eV (55%) on average. One reference was measured in supercritical CO₂, and one is our slope through two measured rates. No barrier of a metal precursor, or on a nitride, was checked. As a rough test of energies, one molecule's ligand exchanges in r²SCAN+rVV10 released this share of a whole cycle's measured heat, which includes the film's condensation: 72% for Al₂O₃.", "In 97 random steps of this kind, searched with one potential, a second search with twice the tries found a path more than 0.1 eV lower, or one with no barrier, in 16, where barriers averaged 0.9 eV. Three slower ones hadn't ended, and neither search can find a mechanism that wasn't among its routes.", "On our structures, mostly of non-metals, VASP's single points repeated 133 of r²SCAN+rVV10's barriers to 0.008 eV on average (1% of their mean size), and 159 reaction energies to 0.012 eV (1%). A finer k-mesh moved such values by under 0.01 eV on average (under 1%), and by 0.17 eV at most.", "Energies are electronic ones, extrapolated to no smearing, with no zero-point, thermal or entropy terms and no spin–orbit coupling. They hold for this slab and coverage, and the slab's size wasn't varied for this case."], "doubts": ["Some of these results are doubtful; see the notes after them."], "reacting_bonds": {"site_and_mechanism": "at an OH bonded to two Al, with that group's own hydrogen", "bonds_to_form": ["H134–F156", "Mo154–O113"], "bonds_to_break": ["O113–H134"], "bonds_free_to_break_or_stay": ["Mo154–F156"]}, "outcome": "One saddle was found on the path.", "values": [{"quantity": "barrier", "definition": "The energy of the saddle less that of the surface before the step.", "eV": {"r²SCAN+rVV10": 1.4, "HSE06-D3(BJ)": 1.58, "rev-vdW-DF2": 1.46, "RPBE": 1.79, "ωB97M-V": 1.58, "r²SCAN+rVV10 on a finer k-mesh": 1.4, "r²SCAN+rVV10 in VASP": 1.41}, "agreement": "The slab's 4 methods with dispersion span 0.18 eV, or 13% of r²SCAN+rVV10's value.", "zero_point_term_to_add_eV": {"r²SCAN+rVV10": -0.1}}, {"quantity": "reverse barrier", "definition": "The energy of the saddle less that of the path's end.", "eV": {"r²SCAN+rVV10": 0.97, "HSE06-D3(BJ)": 1.1, "rev-vdW-DF2": 0.99, "RPBE": 1.07, "ωB97M-V": 1.08, "r²SCAN+rVV10 on a finer k-mesh": 0.97, "r²SCAN+rVV10 in VASP": 0.97}, "agreement": "The slab's 4 methods with dispersion span 0.13 eV, or 13% of r²SCAN+rVV10's value.", "zero_point_term_to_add_eV": {"r²SCAN+rVV10": -0.08}}, {"quantity": "reaction energy", "definition": "The energy of the products apart less that of the surface before the step. It's negative where the step releases energy. The surface after was relaxed from this path's end, and may not be in its lowest form.", "eV": {"r²SCAN+rVV10": 1.13, "HSE06-D3(BJ)": 1.1, "rev-vdW-DF2": 1.11, "RPBE": 1.05, "ωB97M-V": 1.1, "r²SCAN+rVV10 on a finer k-mesh": 1.13, "r²SCAN+rVV10 in VASP": 1.13}, "agreement": "The slab's 4 methods with dispersion agree on the sign, and span 0.03 eV, or 3% of r²SCAN+rVV10's value. RPBE, without dispersion, has the same sign as r²SCAN+rVV10.", "zero_point_term_to_add_eV": {"r²SCAN+rVV10": -0.1}}, {"quantity": "reaction energy to the lowest product found", "definition": "The same equation's energy, to the lowest product found, which DFT relaxed from a form that this or a like step had reached. This case's series take this value. In it O114 is bonded to Mo154, Al110 and Al100; O121 is bonded to H141, Al107, Al100 and Mo154; Mo154 is bonded to F155, O114, O128, F159, F157, F158 and O121.", "eV": {"r²SCAN+rVV10": 0.45, "HSE06-D3(BJ)": 0.42, "rev-vdW-DF2": 0.44, "RPBE": 0.47, "ωB97M-V": 0.4, "r²SCAN+rVV10 on a finer k-mesh": 0.44, "r²SCAN+rVV10 in VASP": 0.44}, "agreement": "The slab's 4 methods with dispersion agree on the sign, and span 0.05 eV, or 11% of r²SCAN+rVV10's value. RPBE, without dispersion, has the same sign as r²SCAN+rVV10."}, {"quantity": "reaction energy before anything leaves", "definition": "The energy of the path's end less that of the surface before the step.", "eV": {"r²SCAN+rVV10": 0.44, "HSE06-D3(BJ)": 0.47, "rev-vdW-DF2": 0.48, "RPBE": 0.72, "ωB97M-V": 0.5, "r²SCAN+rVV10 on a finer k-mesh": 0.44, "r²SCAN+rVV10 in VASP": 0.43}, "agreement": "The slab's 4 methods with dispersion agree on the sign, and span 0.06 eV, or 14% of r²SCAN+rVV10's value. RPBE, without dispersion, has the same sign as r²SCAN+rVV10.", "zero_point_term_to_add_eV": {"r²SCAN+rVV10": -0.02}}, {"quantity": "desorption energy of what leaves", "definition": "The energy of the products apart less that of the path's end. It includes the surface's relaxation afterwards, and no barrier to it was searched for.", "eV": {"r²SCAN+rVV10": 0.7, "HSE06-D3(BJ)": 0.62, "rev-vdW-DF2": 0.63, "RPBE": 0.34, "ωB97M-V": 0.61, "r²SCAN+rVV10 on a finer k-mesh": 0.7, "r²SCAN+rVV10 in VASP": 0.7}, "agreement": "The slab's 4 methods with dispersion agree on the sign, and span 0.09 eV, or 13% of r²SCAN+rVV10's value. RPBE, without dispersion, has the same sign as r²SCAN+rVV10.", "zero_point_term_to_add_eV": {"r²SCAN+rVV10": -0.08}}], "rate_constants": {"about": "log₁₀ of rates in s⁻¹ over one saddle at one site, by harmonic transition-state theory. Each takes its method's energies, and r²SCAN+rVV10's quantum vibrations of the atoms that the zero-point terms cover, with those under 50 cm⁻¹ raised to that. The spread is that of the methods with dispersion. It isn't the whole error, since tunnelling, other paths, anharmonic motion and the other atoms' entropy are left out. None is given where a barrier is too low for the theory, or from a molecule that the method binds by under 3kT. They haven't been checked against measurements, and aren't rates of growth or etching.", "tables": [{"of": "From the surface before the step over the saddle.", "rates": [{"celsius": 100, "log10_per_second": {"r²SCAN+rVV10": -5.9, "HSE06-D3(BJ)": -8.3, "rev-vdW-DF2": -6.7, "RPBE": -11.1, "ωB97M-V": -8.3}, "spread_in_decades": 2.4}, {"celsius": 200, "log10_per_second": {"r²SCAN+rVV10": -2.2, "HSE06-D3(BJ)": -4.1, "rev-vdW-DF2": -2.9, "RPBE": -6.3, "ωB97M-V": -4.1}, "spread_in_decades": 1.9}, {"celsius": 300, "log10_per_second": {"r²SCAN+rVV10": 0.2, "HSE06-D3(BJ)": -1.4, "rev-vdW-DF2": -0.4, "RPBE": -3.2, "ωB97M-V": -1.4}, "spread_in_decades": 1.6}, {"celsius": 400, "log10_per_second": {"r²SCAN+rVV10": 1.9, "HSE06-D3(BJ)": 0.6, "rev-vdW-DF2": 1.4, "RPBE": -1.0, "ωB97M-V": 0.6}, "spread_in_decades": 1.3}]}, {"of": "Backwards from the path's end over the saddle. The molecule can desorb instead, so this doesn't rank gases by how readily they react.", "rates": [{"celsius": 100, "log10_per_second": {"r²SCAN+rVV10": 0.0, "HSE06-D3(BJ)": -1.9, "rev-vdW-DF2": -0.3, "RPBE": -1.5, "ωB97M-V": -1.6}, "spread_in_decades": 1.9}, {"celsius": 200, "log10_per_second": {"r²SCAN+rVV10": 2.5, "HSE06-D3(BJ)": 1.0, "rev-vdW-DF2": 2.3, "RPBE": 1.4, "ωB97M-V": 1.3}, "spread_in_decades": 1.5}, {"celsius": 300, "log10_per_second": {"r²SCAN+rVV10": 4.2, "HSE06-D3(BJ)": 2.9, "rev-vdW-DF2": 4.0, "RPBE": 3.2, "ωB97M-V": 3.1}, "spread_in_decades": 1.3}, {"celsius": 400, "log10_per_second": {"r²SCAN+rVV10": 5.3, "HSE06-D3(BJ)": 4.3, "rev-vdW-DF2": 5.2, "RPBE": 4.5, "ωB97M-V": 4.4}, "spread_in_decades": 1.0}]}]}, "notes": ["Where two minima follow each other on the path, the saddle between them wasn't located. They can differ in conformation or in bonding."], "states": {"about": "All of these are r²SCAN+rVV10's, unless a key names another method. An atom's number is its place in the cell, and a bonded neighbour is any atom within about 1.3 times the sum of the covalent radii, which at a saddle can be a mere contact. Energies count from the surface before the step, with any arriving gas far away. An imaginary wavenumber is from DFT's curvature along a direction that the optimiser's model gave, so its size is a lower limit. Stiff vibrations are the harmonic ones above 1300 cm⁻¹, of the atoms around the reacting bonds alone. A slab's gap and edges are those of the whole thin slab at its k-points, surface states and underside included, so they aren't the material's own. Where a molecule has no bound empty level, its LUMO is a state of its box. The dipole is the whole cell's, and is positive where its positive end is on top.", "in_order": [{"state": "the surface before the step", "is": "a minimum", "energy_eV": 0.0, "lengths_Å": {"H134–F156": 3.86, "Mo154–O113": 3.6, "O113–H134": 0.96, "Mo154–F156": 1.89}, "stiff_vibrations_per_cm": [3802], "bonded_neighbours_Å": {"O113": "H134 0.96, Al109 1.80, Al99 1.91", "H134": "O113 0.96", "Mo154": "O128 1.76, F158 1.84, F155 1.88, F159 1.88, F157 1.88, F156 1.89", "F156": "Mo154 1.89"}, "bader_charges_e": {"O113": -1.46, "H134": 0.61, "Mo154": 3.12, "F156": -0.65}, "gap_eV": {"r²SCAN+rVV10": 1.36, "HSE06-D3(BJ)": 2.42}, "band_edges_from_the_vacuum_eV": {"r²SCAN+rVV10": {"highest_filled": -6.97, "lowest_empty": -5.61}, "HSE06-D3(BJ)": {"highest_filled": -7.76, "lowest_empty": -5.34}}, "dipole_e_Å": -0.23}, {"state": "the path's start", "is": "a minimum", "energy_eV": 0.02, "lengths_Å": {"H134–F156": 2.04, "Mo154–O113": 3.53, "O113–H134": 0.96, "Mo154–F156": 1.88}}, {"state": "intermediate 1", "is": "a minimum", "energy_eV": 0.76, "lengths_Å": {"H134–F156": 1.96, "Mo154–O113": 2.22, "O113–H134": 0.97, "Mo154–F156": 1.9}, "other_bonds_since_the_reactants": "Al99–O113 parted"}, {"state": "the saddle", "is": "a saddle", "energy_eV": 1.4, "lengths_Å": {"H134–F156": 1.09, "Mo154–O113": 1.98, "O113–H134": 1.27, "Mo154–F156": 2.26}, "angles_deg": {"O113–H134–F156": 142, "Mo154–F156–H134": 73, "H134–O113–Mo154": 82, "F156–Mo154–O113": 63}, "imaginary_wavenumber_per_cm": 457, "stiff_vibrations_per_cm": [1802], "bonded_neighbours_Å": {"O113": "Al109 1.87, Al99 2.40, Mo154 1.98", "H134": "F156 1.09", "Mo154": "O128 1.83, O113 1.98, F155 1.86, F158 1.87, F157 1.90, F159 1.92, F156 2.26", "F156": "H134 1.09, Mo154 2.26"}, "bader_charges_e": {"O113": -1.3, "H134": 0.69, "Mo154": 3.04, "F156": -0.71}, "gap_eV": {"r²SCAN+rVV10": 2.12, "HSE06-D3(BJ)": 3.16}, "dipole_e_Å": -0.49, "other_bonds_since_the_reactants": "Al99–O113 parted"}, {"state": "the path's end", "is": "a minimum", "energy_eV": 0.44, "lengths_Å": {"H134–F156": 0.97, "Mo154–O113": 1.81, "O113–H134": 3.43, "Mo154–F156": 4.91}, "stiff_vibrations_per_cm": [3102], "bonded_neighbours_Å": {"O113": "Mo154 1.81, Al109 1.91, Al99 2.24", "H134": "F156 0.97", "Mo154": "O113 1.81, O128 1.92, O121 2.48, F158 1.87, F155 1.88, F157 1.89, F159 1.92", "F156": "H134 0.97"}, "bader_charges_e": {"O113": -1.18, "H134": 0.73, "Mo154": 3.03, "F156": -0.78}, "gap_eV": {"r²SCAN+rVV10": 2.21, "HSE06-D3(BJ)": 3.27}, "dipole_e_Å": -0.52, "other_bonds_since_the_reactants": "Al100–O128 and O121–Mo154 formed"}, {"state": "the surface after the step", "is": "a minimum", "lengths_Å": {"Mo154–O113": 1.8}, "bonded_neighbours_Å": {"O113": "Mo154 1.80, Al109 1.93, Al99 2.28", "Mo154": "O113 1.80, O128 1.92, O121 2.46, F158 1.88, F155 1.88, F157 1.89, F159 1.93"}, "bader_charges_e": {"O113": -1.16, "Mo154": 3.03}, "gap_eV": {"r²SCAN+rVV10": 2.24, "HSE06-D3(BJ)": 3.29}, "band_edges_from_the_vacuum_eV": {"r²SCAN+rVV10": {"highest_filled": -7.01, "lowest_empty": -4.77}, "HSE06-D3(BJ)": {"highest_filled": -7.79, "lowest_empty": -4.5}}, "dipole_e_Å": -0.26, "other_bonds_since_the_reactants": "Al100–O128 and O121–Mo154 formed"}, {"state": "the leaving gas", "is": "a molecule of HF", "lengths_Å": {"H134–F156": 0.92}, "stiff_vibrations_per_cm": [4091], "bonded_neighbours_Å": {"H134": "F156 0.92", "F156": "H134 0.92"}, "bader_charges_e": {"H134": 0.72, "F156": -0.72}, "homo_lumo_gap_eV": {"r²SCAN+rVV10": 9.74, "HSE06-D3(BJ)": 10.74}}]}, "structures": {"about": "Positions in Å of the reacting groups and the atoms that hold them, with the vacuum along +z. The slab is periodic in its plane, so two bonded atoms may be printed a cell apart. The minima and saddles are r²SCAN+rVV10's.", "the path's start": "Al99 2.70 0.50 11.40; Al109 3.60 3.07 11.73; O113 2.46 1.98 12.60; O121 0.65 4.23 12.50; O128 3.31 4.40 13.23; H134 2.79 1.73 13.47; Mo154 3.31 4.45 14.99; F155 3.28 4.35 16.86; F156 3.71 2.62 15.06; F157 5.12 4.87 15.14; F158 1.47 4.06 15.08; F159 2.84 6.25 15.09", "the saddle": "Al99 2.71 0.44 11.32; Al109 3.64 3.11 11.73; O113 2.64 2.16 12.99; O121 0.59 4.28 12.55; O128 3.21 4.46 13.03; H134 2.92 1.36 13.94; Mo154 2.66 3.48 14.47; F155 2.75 3.60 16.32; F156 3.00 1.31 15.03; F157 4.52 3.33 14.82; F158 0.94 2.81 14.76; F159 1.75 5.13 14.81", "the path's end": "Al99 2.68 0.47 11.34; Al109 3.63 3.14 11.63; O113 2.45 2.18 12.78; O121 0.60 4.27 12.69; O128 3.09 4.51 12.72; H134 4.11 -0.54 14.05; Mo154 2.42 3.39 14.12; F155 2.97 1.95 15.20; F156 4.29 -1.10 14.82; F157 4.05 3.96 14.88; F158 0.76 2.83 14.80; F159 1.78 5.04 14.87"}, "notes_on_the_results": {"doubts": ["Intermediate 1 lies 0.74 eV above the path's start. No path up to it was converged, so a higher saddle may lie there.", "Another proposed path, which might be lower, came to nothing in DFT. A fragment took another site first."]}, "run_times": ["search for the lowest product with the learned potential PET-MAD and D3(BJ), 2 runs (159 to 161 atoms): 537 to 629 s each on 16 vCPUs (AMD EPYC).", "first guesses at the step's saddles with the learned potential PET-MAD and D3(BJ), 2 runs (159 to 161 atoms): 513 to 569 s each on 16 vCPUs (AMD EPYC, Intel Xeon).", "relaxations with a learned potential, and not DFT, 2 runs (157 to 159 atoms): 23 to 44 s each on one shared H100.", "checks of the proposed structures with the learned potential PET-MAD and D3(BJ), 3 runs (159 to 161 atoms): 38 to 239 s each on 8 vCPUs (AMD EPYC).", "r²SCAN+rVV10 relaxation in our DFT code, with the learned potential PET-MAD choosing the steps, 13 runs (154 to 159 atoms): 48 to 132 s each on 16 vCPUs (AMD EPYC, Intel Xeon, Intel Xeon 6975P-C).", "r²SCAN+rVV10 single point in our DFT code, with a search for lower electronic states, 19 runs (154 to 159 atoms): 61 to 284 s each on 16 vCPUs (AMD EPYC, Intel Xeon, Intel Xeon 6975P-C).", "r²SCAN+rVV10 relaxation of a molecule in our DFT code, with the learned potential PET-MAD choosing the steps, 2 runs (2 to 7 atoms): 19 to 20 s each on 8 vCPUs (AMD EPYC).", "r²SCAN+rVV10 single point of a molecule in our DFT code, with a search for lower electronic states, 3 runs (2 to 7 atoms): 16 to 27 s each on 8 vCPUs (AMD EPYC).", "relaxations with the learned potential PET-MAD and D3(BJ), 2 runs (157 to 159 atoms): 154 to 452 s each on 16 vCPUs (AMD EPYC, Intel Xeon).", "search for the step's paths with the learned potential PET-MAD and D3(BJ) (159 atoms): 5,117 s on 16 vCPUs (AMD EPYC).", "searches for saddles and their ends with a learned potential, and not DFT, 3 runs (159 atoms): 27 to 374 s each on one shared H100.", "r²SCAN+rVV10 search for saddles and their ends in our DFT code, with the learned potential PET-MAD choosing the steps (159 atoms): 5,004 s on 16 vCPUs (AMD EPYC).", "rev-vdW-DF2 single point in our DFT code, with a search for lower electronic states, 2 runs (157 to 159 atoms): 53 to 98 s each on 16 vCPUs (AMD EPYC, AMD EPYC 9755).", "RPBE single point in our DFT code, with a search for lower electronic states, 2 runs (157 to 159 atoms): 56 to 58 s each on 16 vCPUs (AMD EPYC, AMD EPYC 9755).", "HSE06-D3(BJ) single point in our DFT code, with a search for lower electronic states (157 atoms): 14 s on one H100.", "ωB97M-V single point in our DFT code, with a search for lower electronic states (157 atoms): 24 s on one H100.", "rev-vdW-DF2 single point of a molecule in our DFT code, with a search for lower electronic states (2 atoms): 11 s on 8 vCPUs (AMD EPYC).", "RPBE single point of a molecule in our DFT code, with a search for lower electronic states (2 atoms): 7 s on 8 vCPUs (AMD EPYC).", "HSE06-D3(BJ) single point of a molecule in our DFT code, with a search for lower electronic states (2 atoms): 15 s on 8 vCPUs (AMD EPYC).", "ωB97M-V single point of a molecule in our DFT code, with a search for lower electronic states (2 atoms): 33 s on 8 vCPUs (AMD EPYC).", "HSE06-D3(BJ) single point in our DFT code, with a search for lower electronic states (159 atoms): 17 s on one H200.", "ωB97M-V single point in our DFT code, with a search for lower electronic states (159 atoms): 33 s on one H200.", "rev-vdW-DF2 single points on 3 structures in our DFT code, with a search for lower electronic states (159 atoms): 168 s on 16 vCPUs (AMD EPYC).", "RPBE single points on 3 structures in our DFT code, with a search for lower electronic states (159 atoms): 130 s on 16 vCPUs (AMD EPYC).", "HSE06-D3(BJ) single points on 3 structures in our DFT code, with a search for lower electronic states (159 atoms): 50 s on one H200.", "ωB97M-V single points on 3 structures in our DFT code, with a search for lower electronic states (159 atoms): 65 s on one H200.", "r²SCAN+rVV10 single points on 3 structures in our DFT code, with a search for lower electronic states (159 atoms): 1,010 s on 16 vCPUs (Intel Xeon).", "r²SCAN+rVV10 force constants by finite differences in our DFT code, 4 runs (157 to 159 atoms): 562 to 779 s each on 16 vCPUs (AMD EPYC).", "r²SCAN+rVV10 force constants by finite differences in our DFT code (2 atoms): 28 s on 8 vCPUs (AMD EPYC)."]}